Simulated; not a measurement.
{"formula": "Sb2Te2O7", "space_group": "C2/m", "property": "infrared spectrum", "method": {"name": "r²SCAN+rVV10, from the harmonic vibrations at Γ and the Born charges, with the response to a field in r²SCAN", "program": "dft", "known_error": "In our tests of r²SCAN on 200 measured infrared and Raman lines of 41 crystals, half of the frequencies were within 1.6% and nine in ten within 7%, soft ones worst, but no intensity was compared with a measurement."}, "notes": ["By symmetry, the optical modes are 8Ag + 7Bg, seen in Raman spectra alone; and 6Au + 9Bu, seen in infrared spectra alone.", "Only a few kinds of bond are examined in naming a mode's motion, so it may also stretch others.", "The lines are at their harmonic, transverse frequencies, and a negative one is imaginary. Stability away from Γ wasn't calculated. Intensities are areas, averaged over directions and for a mole of the formula as it's written. A relative one has the largest as 100, and is null where symmetry forbids the line. Brackets give the direction of the field that is absorbed. Only the main shares of the kinetic energy are given.", "The values leave out spin–orbit coupling.", "The remaining notes are on the crystal's structure and ground state.", "The gap in r²SCAN+rVV10 is typically 20 to 30% too narrow, by our tests."], "caution": "Some of these results are doubtful; see the notes after them.", "structure": {"cell": {"a": 8.134, "b": 7.549, "c": 5.798, "beta": 100.29}, "sites": [["Sb", "4g", 0, 0.2847, 0], ["Te", "4i", 0.2443, 0, 0.5604], ["O", "2c", 0, 0, 0.5], ["O", "4i", 0.4768, 0, 0.2106], ["O", "8j", 0.2476, 0.1914, 0.7713]], "relaxed_in": "r²SCAN+rVV10", "starting_structure": "a calculated one from the Alexandria database"}, "values": {"infrared_active_lines": 15, "strongest_line_cm-1": 135, "its_intensity_km_per_mol": 1875, "total_intensity_km_per_mol": 10683, "highest_polar_longitudinal_frequency_cm-1": 784, "lines": [{"frequency_cm-1": -19, "symmetry": "Bg", "relative_intensity": null, "raman_active": true, "kinetic_energy": "O 57%, Sb 33%"}, {"frequency_cm-1": -19, "symmetry": "Bu (⊥ b)", "relative_intensity": 3, "raman_active": false, "kinetic_energy": "Sb 50%, Te 40%"}, {"frequency_cm-1": 60, "symmetry": "Bu (⊥ b)", "relative_intensity": 20, "raman_active": false, "kinetic_energy": "O 88%"}, {"frequency_cm-1": 84, "symmetry": "Bg", "relative_intensity": null, "raman_active": true, "kinetic_energy": "Sb 79%"}, {"frequency_cm-1": 97, "symmetry": "Ag", "relative_intensity": null, "raman_active": true, "kinetic_energy": "Te 63%, O 27%"}, {"frequency_cm-1": 116, "symmetry": "Au (∥ b)", "relative_intensity": 0, "raman_active": false, "kinetic_energy": "O 50%, Sb 26%, Te 24%"}, {"frequency_cm-1": 125, "symmetry": "Au (∥ b)", "relative_intensity": 0, "raman_active": false, "kinetic_energy": "O 90%"}, {"frequency_cm-1": 132, "symmetry": "Bg", "relative_intensity": null, "raman_active": true, "kinetic_energy": "O 43%, Sb 42%"}, {"frequency_cm-1": 135, "symmetry": "Bu (⊥ b)", "relative_intensity": 100, "raman_active": false, "kinetic_energy": "O 59%, Te 27%"}, {"frequency_cm-1": 164, "symmetry": "Au (∥ b)", "relative_intensity": 2, "raman_active": false, "kinetic_energy": "O 64%, Sb 26%"}, {"frequency_cm-1": 182, "symmetry": "Bu (⊥ b)", "relative_intensity": 64, "raman_active": false, "kinetic_energy": "O 63%, Sb 30%"}, {"frequency_cm-1": 186, "symmetry": "Ag", "relative_intensity": null, "raman_active": true, "kinetic_energy": "Te 54%, Sb 38%"}, {"frequency_cm-1": 191, "symmetry": "Bg", "relative_intensity": null, "raman_active": true, "kinetic_energy": "Te 46%, Sb 43%"}, {"frequency_cm-1": 227, "symmetry": "Ag", "relative_intensity": null, "raman_active": true, "kinetic_energy": "O 55%, Te 38%"}, {"frequency_cm-1": 274, "symmetry": "Ag", "relative_intensity": null, "raman_active": true, "kinetic_energy": "Sb 38%, O 37%, Te 24%"}, {"frequency_cm-1": 297, "symmetry": "Bg", "relative_intensity": null, "raman_active": true, "kinetic_energy": "O 97%"}, {"frequency_cm-1": 302, "symmetry": "Bu (⊥ b)", "relative_intensity": 55, "raman_active": false, "kinetic_energy": "O 78%, Te 17%"}, {"frequency_cm-1": 317, "symmetry": "Ag", "relative_intensity": null, "raman_active": true, "kinetic_energy": "O 88%"}, {"frequency_cm-1": 352, "symmetry": "Au (∥ b)", "relative_intensity": 33, "raman_active": false, "kinetic_energy": "O 95%"}, {"frequency_cm-1": 367, "symmetry": "Bu (⊥ b)", "relative_intensity": 8, "raman_active": false, "kinetic_energy": "O 83%"}, {"frequency_cm-1": 414, "symmetry": "Ag", "relative_intensity": null, "raman_active": true, "kinetic_energy": "O 94%"}, {"frequency_cm-1": 432, "symmetry": "Bu (⊥ b)", "relative_intensity": 38, "raman_active": false, "kinetic_energy": "O 93%"}, {"frequency_cm-1": 467, "symmetry": "Bg", "relative_intensity": null, "raman_active": true, "kinetic_energy": "O 96%"}, {"frequency_cm-1": 554, "symmetry": "Au (∥ b)", "relative_intensity": 47, "raman_active": false, "kinetic_energy": "O 93%"}, {"frequency_cm-1": 560, "symmetry": "Ag", "relative_intensity": null, "raman_active": true, "kinetic_energy": "O 99%"}, {"frequency_cm-1": 614, "symmetry": "Bu (⊥ b)", "relative_intensity": 96, "raman_active": false, "kinetic_energy": "O 93%", "motion": "stretches Te–O"}, {"frequency_cm-1": 626, "symmetry": "Au (∥ b)", "relative_intensity": 70, "raman_active": false, "kinetic_energy": "O 89%", "motion": "stretches Te–O"}, {"frequency_cm-1": 634, "symmetry": "Bg", "relative_intensity": null, "raman_active": true, "kinetic_energy": "O 88%", "motion": "stretches Te–O"}, {"frequency_cm-1": 715, "symmetry": "Ag", "relative_intensity": null, "raman_active": true, "kinetic_energy": "O 93%", "motion": "stretches Te–O"}, {"frequency_cm-1": 744, "symmetry": "Bu (⊥ b)", "relative_intensity": 33, "raman_active": false, "kinetic_energy": "O 96%", "motion": "stretches Te–O"}]}, "ground_state": {"method": "r²SCAN+rVV10", "program": "dft", "energy_above_hull_meV_per_atom": 124, "magnetic_order": "none"}, "notes_on_the_results": {"notes": ["The second strongest line, at 614 cm⁻¹, is 96% as strong as the strongest, so a small error could make them change places.", "The Born charges, as means over directions and each element's atoms, are 3.88 for Sb, 4.34 for Te and −2.35 for O. A line's dipole needn't follow from the mean Born charges, since their principal values run from 2.98 to 5.26 for Sb, from 2.98 to 5.90 for Te and from −6.15 to −1.01 for O.", "The lowest vibration at Γ, at 19i cm⁻¹, is too near zero to tell whether the crystal would distort."]}, "run_times": {"this_property": ["r²SCAN+rVV10 finite-difference Γ-point phonons with their ground state (11 atoms, 96 k-points): 31 s on 16 vCPUs (AMD EPYC).", "r²SCAN DFPT permittivity and Born charges with their ground state (11 atoms, 96 k-points, further k-points of its own for the field's response): 25 s on 16 vCPUs (Intel Xeon).", "Together these used 15 vCPU-minutes."]}}